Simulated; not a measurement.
{"series": "The extrinsic stacking fault on (0 0 0 1) in hcp crystals", "what_changes": "the crystal", "about": "These values are gathered from the members' own records, and the series may have further members that aren't given here. A pair of members is compared in the methods that have both. The methods disagree on it if two put it in opposite orders, each by more than any stated margin, and it's otherwise too close to tell if one is within that margin. Signs are counted likewise. A percentage is null where the mean size is within the margin. Agreement between methods doesn't show that they're right.", "quantities": [{"quantity": "the fault's energy, in mJ/m²", "methods_and_checks": [{"for": ["Be", "Mg", "Sc", "Ti", "Zn", "Y", "Zr", "Ru", "Cd", "Hf", "Re", "Os"], "about": "r²SCAN relaxed a member in the DFT code, with plane waves and PAW, and any other functional is a single point on that structure, scaled to its own volume but for HSE06 and TASK. Against measured intrinsic faults in eight fcc metals, three of them from compilations, the median error was 7% (11 mJ/m²) in r²SCAN, 9% in PBEsol and 21% in RPBE. Other stackings weren't checked, nor any hcp metal but Co."}, {"for": ["Co"], "about": "Against measured intrinsic faults in eight fcc metals, three of them from compilations, the median error was 7% (11 mJ/m²) in r²SCAN, 9% in PBEsol and 21% in RPBE. Other stackings weren't checked, nor any hcp metal but Co."}], "members": [{"member": "Be", "r2SCAN": 835.0, "PBEsol": 785.0, "RPBE": 797.0, "LDA": 780.0}, {"member": "Mg", "r2SCAN": 79.4, "PBEsol": 56.5, "RPBE": 52.1, "LDA": 58.4}, {"member": "Sc", "r2SCAN": 299.0, "PBEsol": 262.0, "RPBE": 255.0, "LDA": 235.0}, {"member": "Ti", "r2SCAN": 490.0, "PBEsol": 441.0, "RPBE": 416.0, "LDA": 439.0}, {"member": "Co"}, {"member": "Zn", "r2SCAN": 192.0, "PBEsol": 202.0, "RPBE": 128.0, "LDA": 210.0}, {"member": "Y", "r2SCAN": 220.0, "PBEsol": 102.0, "RPBE": 163.0, "LDA": 47.5}, {"member": "Zr", "r2SCAN": 374.0, "PBEsol": 261.0, "RPBE": 296.0, "LDA": 229.0}, {"member": "Ru", "r2SCAN": 1028.0, "PBEsol": 1006.0, "RPBE": 904.0, "LDA": 1039.0}, {"member": "Cd", "r2SCAN": 92.4, "PBEsol": 104.0, "RPBE": 32.9, "LDA": 112.0}, {"member": "Hf", "r2SCAN": 494.0, "PBEsol": 452.0, "RPBE": 417.0, "LDA": 455.0}, {"member": "Re", "r2SCAN": 341.0, "PBEsol": 376.0, "RPBE": 337.0, "LDA": 399.0}, {"member": "Os", "r2SCAN": 1257.0, "PBEsol": 1199.0, "RPBE": 1114.0, "LDA": 1219.0}]}]}